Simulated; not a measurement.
{"property": "core-level binding energies and their shifts (XPS)", "surface": "bare TiN(100)", "species": "S (sulfur atom), adsorbed whole. It is bonded to 1 Ti of the surface. Within the slab 1 Ti–N bond opened.", "structure_from": "r²SCAN+rVV10 in our DFT code relaxed it, after a search with a learned potential. It's the lowest structure found in which the adsorbate stays whole, and its reactions, which may lead lower, weren't searched for. In that functional it lies at -4.28 eV from the clean slab and the free adsorbate.", "series": ["Core levels after adsorption of single atoms on bare TiN(100), changing the element", "Core levels after adsorption of S on the metals, nitrides and oxides that meet in selective deposition, changing the surface"], "slab": "The slab was cut from the bulk crystal, with 4 atomic layers. The lowest 2 are held at the bulk's places. Here its cell has 52 Ti, 52 N and S in all, on 1.16 nm², which makes 0.86 of the added species per nm².", "definition": "A binding energy is the energy that takes one electron out of that atom's core shell, with the other electrons relaxed and the nuclei held, as in the main line of an X-ray photoelectron spectrum (XPS). It counts from the Fermi level. For a shift from a gas, the clean face's work function is added. A shift is this line less the other, so that a positive one is a higher binding energy. Its initial-state part is the change in the depth of the shell's Kohn–Sham level without a hole, and its final-state part is the rest, which is negative where the hole is better screened. Satellites, multiplets and vibrations are left out.", "method": "Plane-wave PAW DFT in VASP 6.6.1, in r²SCAN, RPBE and PBEsol, all on that one structure, with a cutoff of 450 eV, real-space projectors, Gaussian smearing of 0.15 eV, a Γ-centred 3×3 mesh, and the Coulomb kernel cut off across the vacuum. The PAW files are Ti_sv, N_GW and S_GW. Each energy is the difference of two self-consistent total energies, with and without the hole (ΔSCF). The hole is spherical and has no spin, and the rest of the core is frozen. The runs have no spin. The electron goes to the Fermi level. Our own classical correction, for a charge and its mirror image with the calculated dipole, takes out the repulsion of the hole's periodic images. Charges are Bader's, from critic2, and count the hole's own. They're only a rough guide to a shift, since a hole makes its atom's basin swell, and the border between two atoms of one element moves easily. So a species' gain of Bader electrons overstates what the hole draws from the slab, most of all where its atom is bonded to the surface. A bond here is a distance within about 0.4 Å of the sum of two covalent radii.", "scale": "The calculation gives only differences, so each functional is made to match one measured line of each element, which no shift depends on: S 2p3/2 at 170.2 eV in H2S gas (as given by Jolly, 1980); Ti 2p3/2 at 453.8 eV from the Fermi level in titanium (as given by the X-Ray Data Booklet); N 1s at 405.52 eV in NH3 gas (as given by Jana and Herbert, 2023).", "known_errors": "Our lab check was on faces of metals, clean and with atoms or small molecules. r²SCAN missed 19 measured shifts of the substrate's own top atoms by 0.07 eV on average, or 20% of their mean size (RPBE by 0.06 eV and PBEsol by 0.06 eV), and by 0.1 at most, and had the right sign in 15 of the 15 of 0.2 eV or more. It missed 34 binding energies by 0.20 eV on average, or 0.05% (RPBE by 0.26 eV and PBEsol by 0.27 eV), and by 0.7 at most. In a change of those from one species or surface to another it missed by 0.29 eV, or 23% of the changes' mean size. That met our own marks. It had no case like this one, with such a species on this sort of substrate, so these values' errors may be larger. The scale of Ti is set in a metallic crystal, and carries over to other materials less well. On such scales r²SCAN's binding energies of gases were off from measurements by -0.1 to +0.1 eV for Sn, -1.2 to -0.3 eV for Ti, -1.1 to -0.3 eV for Cr, +0.3 to +0.4 eV for Fe and +0.2 to +0.9 eV for Co (at most 0.3%), and no other element was tested. A distance between such a line and another element's has that error too, and shifts between like compounds should be surer. On the molecules by which we chose the PAW files, r²SCAN's shifts differed on average from those of all-electron PySCF, whose whole core relaxes, by 0.29 eV for S (6%; 6 molecules; 0.05 eV in the final-state part alone), 0.09 eV for Ti (3%; 3 molecules; 0.10 eV in the final-state part alone) and 0.04 eV for N (1%; 8 molecules; 0.02 eV in the final-state part alone). In tests on Al, Cu or Ru, a line moved by 0.02 eV on average and 0.07 at most with the holes twice as far apart, at the same coverage (6 holes, in PBEsol); by 0.01 eV on average and 0.02 at most with a finer k-mesh (6 holes, in PBEsol); by 0.04 eV on average and 0.14 at most with a cutoff of 600 eV and exact projectors (6 holes, in r²SCAN). At the top of a tall species the holes' distance moved one by 0.11 eV. No thicker slab of a metal was tested. No shift of a surface species from a free molecule was checked against measurements, and such a one also has the error of the face's vacuum level. The lines are for this coverage, and include the field of the species in the other cells. In three PBEsol tests outside metals, a quarter of the coverage moved a line by 0.14 to 0.37 eV, or 14 to 27% of the species' change to the vacuum level. A line also depends on its structure: bonds 0.02 Å shorter moved one molecule's Hf 4f by 0.22 eV.", "substrate": {"about": "Its own lines are of a hole in a supercell of 128 atoms of the bulk crystal, at the slab's calculated lattice. The scales' crystals have lattices of their own, so even a pure metal's line can differ a little from the one that sets its scale.", "binding_energy_eV": {"Ti 2p3/2": {"r²SCAN": 454.73, "RPBE": 454.75, "PBEsol": 454.76}, "N 1s": {"r²SCAN": 397.22, "RPBE": 397.22, "PBEsol": 397.43}}, "clean_face's_work_function_eV": {"r²SCAN": 2.71, "RPBE": 2.63, "PBEsol": 2.91}, "work_function_with_the_species_in_r²SCAN_eV": 3.94}, "lines": [{"line": "S 2p3/2", "atom": "S1", "which_is": "S, bonded to Ti of the surface", "atoms_like_it_with_itself": 1, "bond_lengths_ang": {"surface Ti": [2.14]}, "height_over_the_clean_face's_outermost_heavy_atom_ang": 2.5, "binding_energy_eV": {"r²SCAN": 159.91, "RPBE": 159.98, "PBEsol": 160.05}, "shifts": [{"from": "free H2S's S bonded to 2 H", "eV": {"r²SCAN": -7.58, "RPBE": -7.59, "PBEsol": -7.24}, "initial-state_part_in_r²SCAN_eV": -3.31, "final-state_part_in_r²SCAN_eV": -4.27}], "in_r²SCAN": {"bader_charge_without_and_with_the_hole_e": [-0.91, -0.62], "species'_gain_of_bader_electrons_with_the_hole": 0.71, "correction_for_the_hole's_images_already_included_eV": -0.03}}, {"line": "Ti 2p3/2", "atom": "Ti2", "which_is": "surface Ti bonded to 5 N, and to S of the species", "atoms_like_it_with_itself": 1, "bond_lengths_ang": {"N": [2.17, 2.17, 2.17, 2.17, 2.55], "species S": [2.14]}, "height_over_the_clean_face's_outermost_heavy_atom_ang": 0.4, "binding_energy_eV": {"r²SCAN": 455.19, "RPBE": 455.12, "PBEsol": 455.07}, "shifts": [{"from": "the substrate's own line", "eV": {"r²SCAN": 0.47, "RPBE": 0.36, "PBEsol": 0.31}, "initial-state_part_in_r²SCAN_eV": -0.05, "final-state_part_in_r²SCAN_eV": 0.52}], "in_r²SCAN": {"bader_charge_without_and_with_the_hole_e": [1.85, 1.52], "correction_for_the_hole's_images_already_included_eV": 0.0}}], "agreement_of_the_functionals": {"shifts_whose_sign_they_agree_on": 2, "shifts_whose_sign_they_disagree_on": 0, "their_mean_span": "0.25 eV, or 6% of the shifts' mean size"}, "clean_face's_top_atoms'_binding_energies_in_r²SCAN_eV": ["Ti bonded to 5 N, 0.2 Å deep: 454.80", "Ti bonded to 6 N, 2.2 Å deep: 454.55"], "structure": {"about": "In Å, with z along the outward normal. The atoms with lines are numbered, and the rest of the species and the slab's nearest atoms follow.", "cell_ang": [[10.77, 0.0, 0.0], [0.0, 10.77, 0.0], [0.0, 0.0, 19.0]], "atoms": ["S1 0.00 0.00 0.00", "Ti2 0.00 0.00 -2.14", "N 0.42 -2.08 -2.59", "N -2.08 -0.42 -2.59", "N -0.42 2.08 -2.59", "N 2.08 0.42 -2.59", "N 0.00 0.00 -4.69", "Ti 2.47 -1.65 -2.68", "Ti -1.65 -2.47 -2.68", "Ti -2.47 1.65 -2.68", "Ti 1.65 2.47 -2.68", "Ti 0.41 -2.03 -4.70", "Ti 2.03 0.41 -4.70", "Ti -2.03 -0.41 -4.70", "Ti -0.41 2.03 -4.70"]}, "run_times": ["the ground state of a slab in VASP, in PBEsol and then RPBE and then r²SCAN (105 atoms): 2,251 s on 16 vCPUs (Intel Xeon).", "a core hole of a slab in VASP, in PBEsol and then RPBE and then r²SCAN, 2 runs (105 atoms): 2,486 to 4,138 s each on 16 vCPUs (Intel Xeon)."]}